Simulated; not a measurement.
{"formula": "Cu2HgSnSe2S2", "space_group": "C2", "property": "effective masses", "method": {"name": "HSE06 with spin–orbit coupling and without phonons, as the bare bands' conductivity masses, averaged over each edge's carriers at 300 K", "program": "dft"}, "notes": ["The remaining notes are on the crystal's structure and ground state.", "r²SCAN puts Cu's and Ag's filled d levels too high, so such a compound's gap is typically 0.6 to 1.1 eV too narrow, and can close."], "caution": "Some of these results are doubtful; see the notes after them.", "structure": {"cell": {"a": 12.547, "b": 5.716, "c": 5.73, "beta": 116.69}, "sites": [["Cu", "4c", 0.2502, 0, 0.2793], ["Hg", "2a", 0, 0.4961, 0], ["Sn", "2b", 0, 0.0124, 0.5], ["Se", "4c", 0.1445, 0.7621, 0.8853], ["S", "4c", 0.1389, 0.2444, 0.3974]], "relaxed_in": "r²SCAN", "starting_structure": "a calculated one from the Open Quantum Materials Database"}, "values": {"electron_mass_mₑ": 0.089, "electron_mass_in_the_lightest_direction_mₑ": 0.083, "electron_mass_in_the_heaviest_direction_mₑ": 0.094, "electron_density_of_states_mass_mₑ": 0.081, "effective_density_of_conduction_states_at_300_K_per_cm3": 5.7e+17, "hole_mass_mₑ": 0.78, "hole_mass_in_the_lightest_direction_mₑ": 0.57, "hole_mass_in_the_heaviest_direction_mₑ": 1.2, "hole_density_of_states_mass_mₑ": 0.88, "effective_density_of_valence_states_at_300_K_per_cm3": 2.1e+19}, "ground_state": {"method": "r²SCAN", "program": "dft", "energy_above_hull_meV_per_atom": 20, "magnetic_order": "none"}, "notes_on_the_results": {"notes": ["Electrons at 300 K, from the DFT code's levels in HSE06, with spin–orbit coupling. The sums are on a k-mesh of 118,496 points, which is filled where there are carriers. HSE06's levels were found at 148 distinct points, and give a gap of 0.49 eV. The electrons lie in one valley at Γ.", "Over all their valleys, the conductivity mass is 0.083 mₑ at 10° from the normal to the bc plane, 0.092 along b and 0.094 at 10° from c, with a harmonic mean of 0.089. The density-of-states mass is 0.081 mₑ, and so the complexity factor is 0.9, which is that mass over the conductivity mass's harmonic mean in all three directions, both unrounded, to the power 3/2. Among the calculated states within 0.1 eV of the edge, the next band lies at least 2.41 eV higher at the same wavevector.", "By our limits, HSE06 was made self-consistent on a thinned k-mesh here. In our tests such a mesh left light masses up to 7% off where the direct gap was under 0.8 eV.", "The least direct gap is only 0.49 eV. Light masses often go nearly as that gap, and then share HSE06's error in it. Their mean at 300 K can be well above the mass at the edge itself.", "Holes at 300 K, from the DFT code's levels in HSE06, with spin–orbit coupling. The sums are on a k-mesh of 6,480 points, which is filled where there are carriers. HSE06's levels were found at 321 distinct points, and give a gap of 0.48 eV. The holes lie in one valley at Γ.", "Over all their valleys, the conductivity mass is 0.57 mₑ at 23° from the normal to the ab plane, 0.83 along b and 1.15 at 23° from a, with a harmonic mean of 0.78. The density-of-states mass is 0.88 mₑ, and so the complexity factor is 1.2, which is that mass over the conductivity mass's harmonic mean in all three directions, both unrounded, to the power 3/2. Among the calculated states within 0.1 eV of the edge, the next band lies at least 0.03 eV lower at the same wavevector."], "on_the_method": {"known_error": "We have no test on so narrow a gap, and in our tests on 15 crystals without moments and with gaps over 1 eV, HSE06's electron masses were typically 10% from the measured ones, while holes' are less sure."}}, "run_times": {"this_property": ["HSE06 single point with band energies, 2 runs (8 atoms, 75 k-points): 35 s (bands at 5 k-points) and 38 s (bands at 2 k-points) on 16 vCPUs (AMD EPYC).", "HSE06 single point (8 atoms, 75 k-points): 55 s on 16 vCPUs (AMD EPYC).", "r²SCAN single point with band energies, 2 runs (8 atoms, 32 k-points, bands at 88 k-points): 29 s each on 4 vCPUs (AMD EPYC).", "HSE06+SOC single point with band energies, 53 runs (8 atoms, 48 k-points): from 2.9 min (bands at 1 k-point) to 13 min (bands at 11 k-points) on 16 vCPUs, summing to 4.3 h.", "Together these used 70 vCPU-hours."]}}